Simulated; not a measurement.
{"formula": "GaAlBi", "space_group": "P-1", "property": "Bader charges", "method": {"name": "r²SCAN, with Bader's analysis of the density", "program": "our DFT code", "known_error": "In our tests on over 100 crystals, our DFT code's and VASP's mean charges of an element differed by 0.01 e in the median, and by about 0.3 e at most, in perchlorates, where our DFT code's match a calculation with all the electrons."}, "notes": ["A Bader charge is not an oxidation state: in a salt it's usually smaller, and in an alloy it also counts how the atoms share the space.", "Our own script averages the atoms' charges, and gives any maximum of the density on a bond between two like atoms of a non-metal or metalloid to those atoms.", "Electrons between the atoms, as in an electride, count as an atom's unless the density has a maximum there.", "The values leave out spin–orbit coupling."], "structure": {"cell": {"a": 4.842, "b": 4.729, "c": 6.748, "alpha": 87.86, "beta": 67.92, "gamma": 88.48}, "sites": [["Ga", "2i", 0.1981, 0.38, 0.0947], ["Al", "2i", 0.3001, 0.8878, 0.9044], ["Bi", "2i", 0.2814, 0.7431, 0.4787]], "relaxed_in": "r²SCAN", "starting_structure": "a calculated one from the Alexandria database"}, "values": {"mean_charges_e": {"Ga": -0.64, "Al": 0.84, "Bi": -0.2}, "mean_basin_volumes_Å3": {"Ga": 23.3, "Al": 15.1, "Bi": 33.2}}, "ground_state": {"method": "r²SCAN", "program": "our DFT code", "energy_above_hull_meV_per_atom": 157, "magnetic_order": "none"}, "run_times": {"this_property": ["Our DFT code, r²SCAN single point with Bader charges (6 atoms, 648 k-points): 12 s on 16 vCPUs (Intel Xeon)."]}}